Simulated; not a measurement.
{"formula": "Rb3NaBe2F8", "space_group": "P-3m1", "property": "dielectric response", "method": {"name": "r²SCAN perturbation theory, at 0 K", "program": "dft", "known_error": "In our tests against measurements, in r²SCAN, electronic permittivities of main-group and closed-shell compounds were typically 4% too high (65 crystals)."}, "notes": ["The indices and the reflectance, at normal incidence, hold well below the gap and above the vibrations, and the polarisability is by Clausius and Mossotti's relation. A single permittivity is a mean over directions, and the single index and the reflectance follow from the mean electronic permittivity. The principal indices are listed lowest first, and the birefringence is their spread.", "Tensors have x along a and y in the plane of a and b, and a Born tensor is that of the atom at its site's listed position, with a row for each direction of the field. An element's sites are numbered in the structure's order.", "The listed frequencies are harmonic, at Γ and transverse, with each degenerate set given once. Stability away from Γ wasn't calculated.", "The remaining notes are on the crystal's structure and ground state.", "The gap of a halide in r²SCAN is typically 25 to 35% too narrow, by our tests."], "caution": "Some of these results are doubtful; see the notes after them.", "values": {"static_permittivity": null, "electronic_permittivity": 1.96, "ionic_permittivity": null, "refractive_index": 1.4, "principal_refractive_indices": [1.4, 1.4, 1.402], "birefringence": 0.002, "reflectance_below_the_gap": 0.028, "electronic_polarisability_Å3_per_formula_unit": 12.2, "static_permittivity_tensor": null, "electronic_permittivity_tensor": [[1.96, 0, 0], [0, 1.96, 0], [0, 0, 1.96]], "born_charges_e": [{"site": "Rb1", "mean": 1.22, "tensor": [[1.2, 0, 0], [0, 1.2, 0], [0, 0, 1.26]]}, {"site": "Rb2", "mean": 1.22, "tensor": [[1.22, 0, 0], [0, 1.22, 0], [0, 0, 1.23]]}, {"site": "Na", "mean": 1.09, "tensor": [[1.1, 0, 0], [0, 1.1, 0], [0, 0, 1.06]]}, {"site": "Be", "mean": 1.73, "tensor": [[1.71, 0, 0], [0, 1.71, 0], [0, 0, 1.79]]}, {"site": "F1", "mean": -1.01, "tensor": [[-0.81, 0, 0], [0, -0.81, 0], [0, 0, -1.41]]}, {"site": "F2", "mean": -1.03, "tensor": [[-1.15, 0.1, -0.08], [0.1, -1.03, 0.05], [-0.08, 0.05, -0.92]]}], "infrared_active_frequencies_cm-1": [27, 77, 92, 123, 136, 211, 230, 258, 384, 385, 556, 762, 885], "permittivity_that_each_adds": null, "other_optical_frequencies_cm-1": [67, 83, 95, 138, 144, 153, 159, 264, 381, 387, 560, 757, 919], "highest_polar_longitudinal_frequency_cm-1": 952}, "structure": {"cell": {"a": 5.722, "c": 7.452}, "sites": [["Rb", "1a", 0, 0, 0], ["Rb", "2d", "1/3", "2/3", 0.3232], ["Na", "1b", 0, 0, 0.5], ["Be", "2d", "1/3", "2/3", 0.7585], ["F", "2d", "1/3", "2/3", 0.9617], ["F", "6i", 0.1857, 0.8143, 0.6816]], "relaxed_in": "r²SCAN", "starting_structure": "a measured one from the Crystallography Open Database"}, "ground_state": {"method": "r²SCAN", "program": "dft", "energy_above_hull_meV_per_atom": 0, "magnetic_order": "none"}, "notes_on_the_results": {"notes": ["The static permittivity is too unsure to count as a result. It rests on a polar vibration so soft, at 27 cm⁻¹, that a small error in the forces would change it by more than a fifth. As calculated, the static permittivity would be 15.3 in the plane of a and b and 5.11 along c, with a mean of 11.9. The polar vibrations' mean frequency, weighted by what each adds and taken over inverse squares, is only roughly 31 cm⁻¹.", "The lowest optical vibration's kinetic energy is 51% Rb and 47% F, and the highest one's 82% Be and 18% F.", "The structure's symmetry forbids piezoelectricity."]}, "run_times": {"this_property": ["r²SCAN DFPT Γ-point phonons, permittivity and Born charges with their ground state (14 atoms, 48 k-points, further k-points of its own for the field's response): 15 s on 16 vCPUs (AMD EPYC)."]}}